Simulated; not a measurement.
{"material": "amorphous Si₇₁B₁₃Al₈Sr₈ oxynitride with 62% N", "family": "silicate glasses and oxynitrides", "design": {"base": "Si", "second": "Al", "second_percent": 8, "third": "B", "third_percent": 13, "fourth": "Sr", "fourth_percent": 8, "nitrogen": 62}, "nominal_atomic_percent": {"Al": 3.35, "B": 5.45, "N": 36.01, "O": 22.07, "Si": 29.76, "Sr": 3.35}, "method": "One cell of this glass, which learned potentials quenched from the melt and DFT then relaxed. One cell's values scatter about the glass's. Springs kept the hot anions from pairing. So fast a quench leaves more disorder than a real glass has, and the composition may really crystallise or unmix. VASP then calculated the cells in r²SCAN+rVV10 at one k-point, without spin. A cell counts as relaxed if no force is over 0.15 eV/Å. A learned potential proposes how the ions follow a strain or a field, and directions in which it slides are pinned. That can leave one cell's modulus a fifth too high. The moduli are Voigt's averages, an upper bound. Neighbours are counted within 1.32 times the cation's usual distance to its three nearest anions, and their means are over the cations. The mean bond length averages each kind of bond's median. The formation energy is from the elements' crystals and molecules, whose runs had their own cutoff and k-meshes, with no correction. The electrons' responses are plain r²SCAN's. The spectrum is of independent electrons on a finer mesh, with the empty bands raised by HSE06's shift. Tauc's line is fitted where α is 30,000 to 200,000 per cm, and no gap is given where it ends well below the cells' lowest transitions. The index is at 633 nm, from ε∞ in a finite field, with that spectrum's dispersion.", "check_against_measurements": {"summary": "Against measurements on dense films and bulk glasses of oxides and oxynitrides, this method's mean error, and its root-mean-square error in a change, were: density 1% low and 5% (45 cases); Young's modulus 18% low and 21% (29 cases); index 1% high and 3% (34 cases); dielectric constant κ 3% low and 37% (76 cases); Tauc gap 13% low and 23% (31 cases, and 1 with no value). Over amorphous materials of all sorts, they were 1% high and 2% for 50 bond lengths, and 1% high and 13% for 53 coordination numbers. No formation energy or thermal conductivity was compared.", "properties": {"density": {"bar": "met", "least_change_taken_as_resolved": "12%"}, "Young's modulus": {"bar": "missed, with an error in a change of 21% (23% among films), against a bar of 11% and 64% for predicting no change", "least_change_taken_as_resolved": "26%"}, "refractive index": {"bar": "missed, with an error in a change of 4.1% among films, against a bar of 3.5% and 19% for predicting no change", "least_change_taken_as_resolved": "7%"}, "dielectric constant κ": {"bar": "missed, with an error in a change of 37% (45% among films), against a bar of 15% and 90% for predicting no change", "least_change_taken_as_resolved": "45%"}, "Tauc gap": {"bar": "missed, with an error in a change of 23%, against a bar of 9% and 39% for predicting no change", "least_change_taken_as_resolved": "26%"}, "mean bond length": {"bar": "missed, with an error in a change of 2.7% among films, against a bar of 2% and 22% for predicting no change", "least_change_taken_as_resolved": "4%"}, "mean coordination number": {"bar": "missed, with an error in a change of 13% (15% among films), against a bar of 10% and 69% for predicting no change", "least_change_taken_as_resolved": "17%"}}}, "caution": "Some of these results are doubtful; see the notes after them.", "atoms_in_the_cell": {"Al": 4, "B": 5, "N": 35, "O": 22, "Si": 29, "Sr": 3}, "density_g_per_cm3": 2.825, "youngs_modulus_gpa": 123.412, "mean_coordination": 4.098, "mean_bond_length_angstrom": 1.854, "formation_energy_ev_per_atom": -1.765, "bulk_modulus_gpa": 92.637, "shear_modulus_gpa": 48.285, "failures": [], "structure_from_the_learned_potential": {"cubic_cell_side_angstrom": 10.705, "positions_angstrom": {"Al": [[4.78, 9.296, 5.412], [8.104, 4.504, 5.991], [8.254, 6.495, 10.192], [6.957, 1.157, 8.625]], "B": [[8.635, 2.953, 0.896], [5.218, 7.479, 7.676], [4.032, 8.264, 0.776], [2.406, 4.52, 5.528], [0.257, 3.785, 4.703]], "N": [[2.542, 5.932, 5.61], [9.786, 5.579, 9.9], [2.88, 5.777, 2.829], [5.19, 0.291, 8.742], [5.122, 5.872, 4.413], [9.172, 4.235, 7.473], [5.495, 7.834, 6.33], [2.815, 8.143, 1.539], [4.415, 6.865, 0.389], [0.457, 3.47, 8.776], [7.788, 7.668, 0.663], [8.339, 3.424, 10.285], [8.919, 1.557, 1.165], [3.362, 3.769, 4.702], [3.294, 10.551, 2.898], [3.268, 3.098, 1.95], [5.602, 8.18, 8.923], [9.527, 3.846, 4.688], [6.935, 1.457, 6.754], [4.68, 9.504, 0.523], [5.624, 3.745, 0.635], [1.851, 5.619, 0.163], [1.093, 3.851, 5.892], [6.261, 3.964, 5.908], [2.496, 1.322, 8.489], [6.455, 10.094, 4.797], [7.883, 6.282, 5.497], [6.726, 5.616, 9.788], [6.199, 2.948, 8.705], [0.048, 7.326, 5.324], [9.242, 6.16, 3.057], [0.477, 0.982, 9.956], [9.021, 8.68, 4.191], [7.635, 9.993, 2.222], [3.516, 8.266, 4.316]], "O": [[3.05, 0.862, 0.371], [1.012, 8.985, 3.256], [9.467, 9.837, 0.234], [5.304, 1.27, 1.713], [6.569, 7.771, 3.721], [8.575, 3.803, 1.985], [8.774, 10.546, 6.215], [10.622, 9.632, 7.944], [4.34, 2.252, 6.903], [7.045, 10.118, 10.25], [0.132, 1.376, 7.08], [5.661, 3.406, 3.315], [4.677, 6.237, 8.156], [2.224, 9.545, 9.429], [0.942, 3.775, 3.45], [0.497, 7.734, 9.588], [0.46, 10.167, 5.401], [1.889, 8.066, 7.27], [8.672, 1.023, 9.107], [0.752, 5.842, 7.588], [3.794, 10.491, 6.372], [8.134, 1.298, 4.01]], "Si": [[10.7, 8.865, 4.49], [6.624, 3.903, 10.01], [9.163, 6.963, 4.55], [5.922, 2.774, 7.042], [2.854, 6.456, 1.236], [3.997, 0.813, 7.653], [5.348, 6.636, 9.648], [6.309, 6.892, 5.171], [1.296, 6.84, 6.374], [9.321, 4.571, 3.183], [8.15, 0.827, 2.484], [0.826, 1.838, 8.482], [4.95, 2.889, 1.893], [7.469, 0.54, 5.497], [2.654, 9.011, 3.014], [0.173, 4.328, 7.274], [4.099, 0.168, 1.481], [5.541, 9.671, 9.724], [1.141, 8.751, 8.529], [7.972, 9.268, 0.647], [9.469, 4.051, 9.176], [2.612, 4.082, 3.078], [2.093, 0.377, 9.906], [5.119, 4.184, 4.662], [0.602, 6.207, 10.02], [10.27, 10.61, 6.706], [3.53, 6.575, 4.29], [7.427, 9.159, 3.74], [9.555, 0.644, 10.394]], "Sr": [[3.257, 3.51, 10.118], [2.477, 1.23, 4.767], [6.465, 5.959, 1.969]]}}, "structure_relaxed_by_dft": {"cubic_cell_side_angstrom": 10.696, "positions_angstrom": {"Al": [[4.766, 9.295, 5.388], [8.107, 4.491, 5.986], [8.224, 6.524, 10.154], [6.961, 1.142, 8.624]], "B": [[8.631, 2.948, 0.911], [5.203, 7.483, 7.661], [4.014, 8.258, 0.768], [2.415, 4.507, 5.532], [0.273, 3.756, 4.712]], "N": [[2.549, 5.922, 5.605], [9.757, 5.6, 9.887], [2.873, 5.773, 2.843], [5.177, 0.293, 8.734], [5.126, 5.865, 4.406], [9.163, 4.214, 7.469], [5.491, 7.839, 6.322], [2.8, 8.143, 1.538], [4.375, 6.845, 0.372], [0.469, 3.483, 8.783], [7.742, 7.668, 0.662], [8.341, 3.433, 10.299], [8.948, 1.556, 1.17], [3.371, 3.761, 4.693], [3.298, 10.558, 2.891], [3.273, 3.092, 1.949], [5.578, 8.174, 8.917], [9.537, 3.855, 4.694], [6.927, 1.447, 6.753], [4.687, 9.493, 0.535], [5.614, 3.763, 0.627], [1.817, 5.582, 0.227], [1.114, 3.814, 5.899], [6.27, 3.954, 5.894], [2.487, 1.32, 8.467], [6.429, 10.1, 4.773], [7.88, 6.275, 5.488], [6.715, 5.616, 9.763], [6.222, 2.943, 8.695], [0.055, 7.349, 5.295], [9.22, 6.149, 3.043], [0.491, 0.986, 9.959], [9.001, 8.674, 4.166], [7.624, 9.998, 2.206], [3.506, 8.264, 4.303]], "O": [[3.065, 0.865, 0.359], [1.002, 9.036, 3.24], [9.467, 9.819, 0.228], [5.315, 1.279, 1.696], [6.562, 7.767, 3.718], [8.525, 3.773, 2.022], [8.735, 10.48, 6.257], [10.616, 9.596, 7.943], [4.339, 2.266, 6.902], [7.04, 10.122, 10.226], [0.097, 1.369, 7.095], [5.672, 3.402, 3.305], [4.658, 6.229, 8.139], [2.254, 9.542, 9.401], [0.958, 3.74, 3.451], [0.551, 7.721, 9.6], [0.428, 10.188, 5.393], [1.904, 8.059, 7.248], [8.679, 1.027, 9.101], [0.726, 5.841, 7.526], [3.791, 10.498, 6.343], [8.184, 1.254, 4.045]], "Si": [[10.675, 8.882, 4.467], [6.622, 3.904, 9.997], [9.156, 6.962, 4.536], [5.928, 2.777, 7.038], [2.841, 6.451, 1.256], [3.992, 0.817, 7.639], [5.33, 6.626, 9.638], [6.308, 6.887, 5.169], [1.3, 6.838, 6.342], [9.309, 4.559, 3.186], [8.193, 0.821, 2.502], [0.817, 1.847, 8.482], [4.957, 2.893, 1.882], [7.459, 0.522, 5.507], [2.647, 9.022, 3.007], [0.174, 4.316, 7.263], [4.11, 0.176, 1.477], [5.529, 9.668, 9.718], [1.165, 8.731, 8.518], [7.964, 9.267, 0.638], [9.457, 4.057, 9.17], [2.615, 4.076, 3.078], [2.102, 0.379, 9.888], [5.123, 4.175, 4.655], [0.575, 6.21, 10.093], [10.239, 10.588, 6.721], [3.533, 6.571, 4.291], [7.41, 9.162, 3.719], [9.559, 0.644, 10.392]], "Sr": [[3.208, 3.495, 10.127], [2.461, 1.245, 4.751], [6.476, 5.935, 1.984]]}}, "notes_on_the_results": {"known_limit": "Over the 6 cells of amorphous Si₇₁B₁₃Al₈Sr₈ oxynitride with 62% N, 3 of the 33 B atoms have only two neighbours. The learned potential's fast quench often leaves such atoms, so boron's coordination here, and the properties that depend on it, needn't be a real glass's."}, "run_times": ["melt and quench on the learned potential PET-MAD-S 1.6 (with VASP's single points, to correct its pressure), 6 runs (98 to 103 atoms): 6,664 to 6,924 s each on 4 vCPUs (AMD EPYC).", "r²SCAN+rVV10 relaxation in VASP, 6 runs (98 to 103 atoms): 369 to 1,473 s each on 16 vCPUs (AMD EPYC).", "r²SCAN response to a field in VASP, 4 runs (100 to 103 atoms): 709 to 1,687 s each on 16 vCPUs (AMD EPYC).", "r²SCAN+rVV10 force constants in VASP, 4 runs (100 to 103 atoms): 497 to 625 s each on 16 vCPUs (AMD EPYC).", "r²SCAN+rVV10 elastic constants in VASP, 6 runs (98 to 103 atoms): 893 to 1,171 s each on 16 vCPUs (AMD EPYC).", "HSE06 levels in VASP, 4 runs (100 to 103 atoms): 98 to 254 s each on 16 vCPUs (AMD EPYC).", "r²SCAN optical spectrum in VASP, 4 runs (100 to 103 atoms): 520 to 845 s each on 16 vCPUs (AMD EPYC)."]}